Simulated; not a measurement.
{"formula": "Ba2Fe2Si2C", "space_group": "C2/m", "property": "magnetocrystalline anisotropy and orbital moments", "method": {"name": "r²SCAN with spin–orbit coupling, in the projected form, by second variation, summed by tetrahedra", "program": "dft", "known_error": "On 20 ferromagnetic metals in our tests, given their measured structures and orders, it had the measured easy direction for 16 and the anisotropy constant within a factor of two for 10, but another order can reverse its sign. r²SCAN has no unique form for spins that can tilt. On 60 random magnets with small cells, in the DFT code but with smearing, older PAW data and coarser k-meshes, the spin–orbit part in its multicollinear form, which we trust less, differed from the projected form's by a median of 21%, and had the other sign for 6. In the projected form, second variation came within 10% of self-consistent runs for 56 of the 58 of those that had both."}, "notes": ["The anisotropy is for 0 K, and includes the dipolar energy. We haven't tested the orbital moments against measurements.", "The remaining notes are on the crystal's structure and ground state.", "r²SCAN puts the magnetic metals Cr, Fe and Co too low in energy beside many of their compounds, so one that has been made can seem unstable, most of all where that element is among its competing phases.", "r²SCAN can give a metal moments that are too large, or that the real one lacks, and can choose the wrong order."], "values": {"anisotropy_constant_MJ_per_m3": 0.16, "anisotropy_energy_meV_per_magnetic_atom": 0.075, "easy_axis": "[0.36 0 1]", "hard_axis": "b", "direction_is_clear_of_the_k_point_error": true, "orbital_moments_μB": {"spins along [0.36 0 1]": {"Fe": 0.025, "Si": -0.002}, "spins along [1 0 0.07]": {"Fe": 0.051, "Si": -0.002}}}, "structure": {"cell": {"a": 11.505, "b": 4.146, "c": 7.723, "beta": 124.62}, "sites": [["Ba", "4i", 0.4435, 0, 0.6866], ["Fe", "4i", 0.1763, 0, 0.0657], ["Si", "4i", 0.2156, 0, 0.8029], ["C", "2a", 0, 0, 0]], "relaxed_in": "r²SCAN", "starting_structure": "a calculated one from the Alexandria database"}, "ground_state": {"method": "r²SCAN", "program": "dft", "energy_above_hull_meV_per_atom": 158, "magnetic_order": "antiferromagnetic"}, "notes_on_the_results": {"notes": ["In the calculated order, spins are opposed in all of the Fe–Fe pairs at 3.19 Å and in all at 3.58 Å. The real crystal's pattern can be another.", "Spin–orbit coupling is added to the collinear state by second variation. In r²SCAN the spin moments within atomic spheres are Fe ±1.62 μB.", "The easiest direction is [0.36 0 1]. Spins along [1 0 0.07] cost 0.075 meV per magnetic atom more, and along b, the hardest, 0.107. The barrier between the first two is K = 0.159 MJ/m³, to within about 0.029 from the k-points and how they are summed.", "In meV per magnetic atom, the energy along [1 0 0.07] less that along [0.36 0 1] is made of +0.080 from spin–orbit coupling in second variation with smearing, −0.013 from removing the smearing and +0.008 from the dipolar fields between the atoms (without a sample's shape). Half the change in each element's spin–orbit energy is Ba +0.012, Fe +0.067, Si −0.002, C +0.001. That splits what two elements cause together equally between them, and would add up to the first part if second order were exact.", "Orbital moments are means over a site's atoms, projected on orthogonalised (Löwdin) atomic orbitals, in second variation, and positive where parallel to the atom's spin.", "The dipolar part is summed over the spin density of the run without spin–orbit coupling. It leaves out each atom's field on itself, taking an atom to be all the points that lie nearest to it. With touching spheres as the atoms, it would be +0.011 meV per magnetic atom, in place of +0.008.", "In its projected form, r²SCAN sees the spin density only along the direction that is being tested, so a tilt of the spins away from that direction has no exchange field.", "The finest k-mesh has 7,776 points. The directions' energies are summed on it by tetrahedra, which have no smearing but converge more slowly with the k-mesh. The density, the spin and orbital moments and the elements' shares have a Gaussian smearing of 0.1 eV. The PAW data and the cutoff, of 561 eV, are the defaults of the DFT code."]}, "run_times": {"this_property": ["r²SCAN single point (7 atoms, 288 k-points, spin-polarised): 94 s on 4 vCPUs (Intel Xeon).", "NumPy and SciPy, dipolar sum over the spin density: 8 s on 4 vCPUs (Intel Xeon).", "r²SCAN single point with force-theorem magnetic anisotropy, continued from the converged state, 2 runs (7 atoms, 288 k-points, spin-polarised): 14 min (2,304-point k-mesh for the non-self-consistent bands) and 46 min (7,776-point k-mesh for the non-self-consistent bands) on 4 vCPUs (Intel Xeon).", "Together these used 4.1 vCPU-hours."]}}